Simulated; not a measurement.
{"material": "amorphous Hf₆₁Zr₃₀Sc₉ oxynitride with 18% N", "family": "amorphous high-κ oxides", "design": {"base": "Hf", "second": "Zr", "second_percent": 30, "third": "Sc", "third_percent": 9, "fourth": null, "fourth_percent": 0, "nitrogen": 18}, "nominal_atomic_percent": {"Hf": 21.84, "N": 11.56, "O": 52.65, "Sc": 3.22, "Zr": 10.74}, "method": "One cell of this glass, which learned potentials quenched from the melt and DFT then relaxed. One cell's values scatter about the glass's. Springs kept the hot anions from pairing. So fast a quench leaves more disorder than a real glass has, and the composition may really crystallise or unmix. VASP then calculated the cells in r²SCAN+rVV10 at one k-point, without spin. A cell counts as relaxed if no force is over 0.15 eV/Å. A learned potential proposes how the ions follow a strain or a field, and directions in which it slides are pinned. That can leave one cell's modulus a fifth too high. The moduli are Voigt's averages, an upper bound. Neighbours are counted within 1.32 times the cation's usual distance to its three nearest anions, and their means are over the cations. The mean bond length averages each kind of bond's median. The formation energy is from the elements' crystals and molecules, whose runs had their own cutoff and k-meshes, with no correction. The electrons' responses are plain r²SCAN's. The spectrum is of independent electrons on a finer mesh, with the empty bands raised by HSE06's shift. Tauc's line is fitted where α is 30,000 to 200,000 per cm, and no gap is given where it ends well below the cells' lowest transitions. The index is at 633 nm, from ε∞ in a finite field, with that spectrum's dispersion.", "check_against_measurements": {"summary": "Against measurements on dense films and bulk glasses of oxides and oxynitrides, this method's mean error, and its root-mean-square error in a change, were: density 1% low and 5% (45 cases); Young's modulus 18% low and 21% (29 cases); index 1% high and 3% (34 cases); dielectric constant κ 3% low and 37% (76 cases); Tauc gap 13% low and 23% (31 cases, and 1 with no value). Over amorphous materials of all sorts, they were 1% high and 2% for 50 bond lengths, and 1% high and 13% for 53 coordination numbers. No formation energy or thermal conductivity was compared.", "properties": {"density": {"bar": "met", "least_change_taken_as_resolved": "12%"}, "Young's modulus": {"bar": "missed, with an error in a change of 21% (23% among films), against a bar of 11% and 64% for predicting no change", "least_change_taken_as_resolved": "26%"}, "refractive index": {"bar": "missed, with an error in a change of 4.1% among films, against a bar of 3.5% and 19% for predicting no change", "least_change_taken_as_resolved": "7%"}, "dielectric constant κ": {"bar": "missed, with an error in a change of 37% (45% among films), against a bar of 15% and 90% for predicting no change", "least_change_taken_as_resolved": "57%"}, "Tauc gap": {"bar": "missed, with an error in a change of 23%, against a bar of 9% and 39% for predicting no change", "least_change_taken_as_resolved": "26%"}, "mean bond length": {"bar": "missed, with an error in a change of 2.7% among films, against a bar of 2% and 22% for predicting no change", "least_change_taken_as_resolved": "4%"}, "mean coordination number": {"bar": "missed, with an error in a change of 13% (15% among films), against a bar of 10% and 69% for predicting no change", "least_change_taken_as_resolved": "17%"}}}, "known_limit": "In the comparison with measurements, five of nine films with much La or Zr had a calculated κ of 1.6 to 1.8 times the measured one, though two of LaLuO₃ had a third too little. So a rise in κ that comes from adding either may not be real.", "atoms_in_the_cell": {"Hf": 22, "N": 12, "O": 52, "Sc": 4, "Zr": 10}, "density_g_per_cm3": 8.108, "youngs_modulus_gpa": 148.891, "mean_coordination": 6.25, "mean_bond_length_angstrom": 2.133, "formation_energy_ev_per_atom": -3.301, "static_dielectric_constant": 23.151, "refractive_index": 2.298, "tauc_gap_ev": 3.903, "bulk_modulus_gpa": 129.809, "shear_modulus_gpa": 56.879, "electronic_dielectric_constant": 5.04, "hse06_gap_between_levels_at_gamma_ev": 3.952, "failures": [], "structure_from_the_learned_potential": {"cubic_cell_side_angstrom": 10.726, "positions_angstrom": {"Hf": [[8.744, 9.992, 4.259], [2.992, 2.88, 8.232], [9.444, 2.614, 9.738], [5.222, 7.572, 8.297], [7.445, 10.056, 9.758], [6.138, 10.036, 6.234], [8.498, 4.264, 7.082], [9.701, 3.519, 3.071], [0.903, 5.897, 8.31], [2.358, 5.555, 2.996], [6.11, 2.047, 8.258], [3.149, 7.543, 0.456], [4.183, 5.16, 5.623], [3.73, 1.333, 5.514], [9.121, 0.261, 7.116], [0.337, 8.8, 9.371], [7.152, 2.256, 1.079], [7.393, 7.102, 4.908], [0.069, 6.176, 5.238], [3.529, 10.229, 8.492], [4.826, 10.629, 0.545], [4.052, 2.536, 2.489]], "N": [[5.257, 9.504, 9.385], [7.595, 3.546, 10.051], [4.765, 6.71, 10.179], [0.961, 7.305, 6.762], [7.41, 7.862, 9.675], [8.593, 1.313, 3.006], [8.63, 0.968, 10.705], [9.406, 2.319, 7.703], [6.591, 7.994, 6.759], [4.72, 0.808, 7.291], [9.285, 9.586, 8.663], [7.614, 0.579, 5.519]], "O": [[9.006, 9.068, 6.073], [1.822, 7.283, 9.555], [3.26, 1.069, 1.284], [6.7, 9.766, 0.912], [0.673, 1.02, 1.868], [5.233, 2.222, 4.352], [7.667, 5.629, 8.364], [5.304, 3.704, 1.176], [0.024, 4.644, 6.772], [3.923, 3.338, 6.4], [4.377, 6.003, 7.359], [6.073, 1.223, 10.183], [2.763, 1.698, 3.785], [9.275, 7.23, 4.03], [0.789, 2.224, 10.057], [9.915, 3.516, 1.088], [6.443, 7.179, 2.899], [2.198, 10.299, 5.279], [3.973, 7.366, 4.701], [8.807, 6.208, 6.197], [0.403, 2.645, 4.133], [2.331, 3.886, 1.773], [7.201, 0.271, 7.944], [1.256, 7.445, 4.01], [4.137, 4.404, 3.564], [1.41, 10.265, 8.664], [6.896, 9.055, 4.389], [10.711, 9.734, 3.446], [3.205, 1.312, 9.484], [8.778, 9.111, 2.259], [9.585, 6.704, 0.978], [8.858, 3.638, 5.072], [10.005, 6.969, 8.956], [5.641, 1.253, 1.999], [6.207, 5.434, 4.801], [3.705, 8.649, 7.257], [2.201, 5.293, 5.076], [1.932, 1.934, 6.745], [4.718, 10.262, 4.838], [10.328, 0.652, 5.528], [0.276, 9.55, 0.479], [6.869, 3.146, 6.703], [4.482, 8.83, 1.635], [2.13, 4.44, 9.124], [4.032, 6.323, 1.999], [6.937, 5.76, 0.818], [7.457, 3.688, 2.738], [0.107, 5.205, 3.303], [1.554, 6.835, 1.52], [4.831, 3.437, 8.907], [2.973, 9.609, 10.578], [10.272, 4.615, 9.515]], "Sc": [[5.677, 4.723, 10.175], [1.05, 3.984, 0.256], [0.168, 2.647, 6.147], [5.015, 8.64, 3.563]], "Zr": [[0.998, 0.666, 3.957], [8.459, 7.763, 7.765], [2.377, 8.304, 5.637], [5.848, 5.225, 2.67], [6.264, 7.736, 0.653], [10.443, 7.737, 2.42], [7.233, 2.326, 4.592], [9.56, 0.121, 1.577], [8.639, 5.734, 10.273], [1.682, 0.558, 0.125]]}}, "structure_relaxed_by_dft": {"cubic_cell_side_angstrom": 10.722, "positions_angstrom": {"Hf": [[8.742, 9.984, 4.274], [3.005, 2.867, 8.248], [9.452, 2.61, 9.743], [5.219, 7.567, 8.296], [7.446, 10.047, 9.76], [6.126, 10.04, 6.248], [8.501, 4.271, 7.058], [9.681, 3.512, 3.07], [0.914, 5.888, 8.304], [2.352, 5.546, 2.995], [6.153, 2.047, 8.279], [3.154, 7.532, 0.46], [4.186, 5.158, 5.617], [3.738, 1.353, 5.516], [9.136, 0.268, 7.124], [0.314, 8.774, 9.408], [7.136, 2.253, 1.075], [7.392, 7.092, 4.897], [0.068, 6.181, 5.223], [3.508, 10.227, 8.474], [4.81, 10.627, 0.527], [4.032, 2.527, 2.482]], "N": [[5.232, 9.503, 9.363], [7.569, 3.526, 10.018], [4.766, 6.702, 10.181], [0.98, 7.294, 6.743], [7.401, 7.846, 9.676], [8.599, 1.358, 3.008], [8.628, 0.97, 10.71], [9.411, 2.329, 7.694], [6.595, 7.986, 6.749], [4.734, 0.814, 7.291], [9.272, 9.577, 8.678], [7.616, 0.583, 5.523]], "O": [[9.016, 9.065, 6.084], [1.813, 7.275, 9.557], [3.241, 1.044, 1.301], [6.685, 9.756, 0.913], [0.671, 1.02, 1.88], [5.227, 2.233, 4.332], [7.66, 5.634, 8.352], [5.297, 3.695, 1.181], [0.03, 4.657, 6.757], [3.92, 3.345, 6.405], [4.341, 6.012, 7.358], [6.093, 1.197, 10.179], [2.755, 1.707, 3.794], [9.268, 7.235, 4.017], [0.803, 2.229, 10.064], [9.905, 3.545, 1.072], [6.437, 7.181, 2.903], [2.201, 10.294, 5.277], [4.003, 7.355, 4.683], [8.808, 6.212, 6.189], [0.398, 2.647, 4.13], [2.335, 3.869, 1.763], [7.206, 0.259, 7.94], [1.272, 7.445, 3.987], [4.121, 4.402, 3.566], [1.385, 10.257, 8.708], [6.902, 9.049, 4.408], [10.707, 9.726, 3.446], [3.222, 1.293, 9.503], [8.757, 9.125, 2.274], [9.576, 6.764, 0.937], [8.861, 3.673, 5.056], [10.006, 6.961, 8.925], [5.625, 1.246, 1.982], [6.208, 5.413, 4.8], [3.728, 8.656, 7.233], [2.204, 5.305, 5.07], [1.939, 1.932, 6.754], [4.72, 10.27, 4.826], [10.326, 0.662, 5.529], [0.272, 9.52, 0.525], [6.876, 3.149, 6.698], [4.472, 8.815, 1.628], [2.135, 4.431, 9.123], [4.035, 6.297, 1.981], [6.934, 5.745, 0.818], [7.449, 3.696, 2.734], [0.115, 5.202, 3.304], [1.551, 6.795, 1.505], [4.835, 3.412, 8.907], [2.965, 9.591, 10.573], [10.267, 4.613, 9.495]], "Sc": [[5.658, 4.713, 10.171], [1.047, 4.006, 0.261], [0.187, 2.666, 6.141], [5.027, 8.664, 3.561]], "Zr": [[1.0, 0.67, 3.964], [8.453, 7.75, 7.753], [2.388, 8.293, 5.614], [5.829, 5.22, 2.671], [6.267, 7.726, 0.676], [10.453, 7.754, 2.408], [7.219, 2.341, 4.614], [9.546, 0.13, 1.598], [8.628, 5.741, 10.26], [1.671, 0.546, 0.132]]}}, "run_times": ["melt and quench on the learned potential PET-MAD-S 1.6 (with VASP's single points, to correct its pressure), 6 runs (95 to 100 atoms): 3,369 to 8,551 s each on 4 vCPUs (AMD EPYC, Intel Xeon).", "r²SCAN+rVV10 relaxation in VASP, 6 runs (95 to 100 atoms): 381 to 1,180 s each on 16 vCPUs (AMD EPYC).", "r²SCAN response to a field in VASP, 4 runs (98 to 100 atoms): 956 to 2,885 s each on 16 vCPUs (AMD EPYC, Intel Xeon).", "r²SCAN+rVV10 force constants in VASP, 4 runs (98 to 100 atoms): 697 to 1,283 s each on 16 vCPUs (AMD EPYC).", "r²SCAN+rVV10 elastic constants in VASP, 6 runs (95 to 100 atoms): 963 to 1,458 s each on 16 vCPUs (AMD EPYC, Intel Xeon).", "HSE06 levels in VASP, 4 runs (98 to 100 atoms): 152 to 361 s each on 16 vCPUs (AMD EPYC, Intel Xeon).", "r²SCAN optical spectrum in VASP, 4 runs (98 to 100 atoms): 570 to 1,070 s each on 16 vCPUs (AMD EPYC, Intel Xeon)."]}